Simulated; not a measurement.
{"formula": "K2SnCl4", "space_group": "Cmmm", "property": "effective masses", "method": {"name": "r²SCAN+rVV10 without spin–orbit coupling or phonons, as the bare bands' conductivity masses, averaged over each edge's carriers at 300 K", "program": "The DFT code and BoltzTraP2 26.3.1", "known_error": "We have no test on bands as narrow as its holes', whose masses depend strongly on the functional, and whose real carriers often hop as small polarons, while in our tests the electrons' masses of 12 semiconductors were 8% off HSE06's."}, "notes": ["A carrier's mass is the harmonic mean over directions.", "The distance to the next band is the least at one k-point, among the states within 0.1 eV of the edge.", "Spin–orbit coupling on its heavy atoms can change the masses markedly.", "Coordinates of k are in the reciprocal axes of the conventional cell.", "The remaining notes are on the crystal's structure and ground state.", "The crystal lies 48 meV per atom above another structure of this formula, one built by analogy with a form of K₂SrCl₄, in space group Cc.", "The gap of a halide in r²SCAN+rVV10 is typically 25 to 35% too narrow, by our tests."], "structure": {"cell": {"a": 8.923, "b": 12.428, "c": 4.285}, "sites": [["K", "4e", 0.25, 0.25, 0], ["Sn", "2c", 0.5, 0, 0.5], ["Cl", "4g", 0.2855, 0, 0], ["Cl", "4j", 0, 0.2723, 0.5]], "relaxed_in": "r²SCAN+rVV10", "starting_structure": "a calculated one from the Alexandria database"}, "values": {"electron_mass_mₑ": 0.96, "electron_masses_by_direction_mₑ": {"along c": 0.36, "along a": 3.7, "along b": 8.3}, "electron_density_of_states_mass_mₑ": 3.3, "effective_density_of_conduction_states_at_300_K_per_cm3": 1.5e+20, "conduction_bottom_at": "zone-boundary point k = (0.5, 0.5, 0)", "distance_to_the_next_conduction_band_eV": 1.1, "hole_mass_mₑ": 4.1, "hole_masses_by_direction_mₑ": {"along b": 2.9, "along c": 4.4, "along a": 6.4}, "hole_density_of_states_mass_mₑ": 4.4, "effective_density_of_valence_states_at_300_K_per_cm3": 2.3e+20, "valence_top_at": "zone-boundary point k = (0, 0, 0.5)", "distance_to_the_next_valence_band_eV": 1.89}, "ground_state": {"method": "r²SCAN+rVV10", "program": "dft", "energy_above_hull_meV_per_atom": 48, "magnetic_order": "none"}, "run_times": {"this_property": ["r²SCAN+rVV10 single point with band energies (7 atoms, 54 k-points, bands at 48 k-points): 20 s on 4 vCPUs (Intel Xeon).", "r²SCAN+rVV10 single point with band energies, 4 runs (7 atoms, 54 k-points): from 7 s (bands at 277 k-points) to 12 s (bands at 320 k-points) on 16 vCPUs, summing to 36 s.", "BoltzTraP2, band interpolation and Boltzmann transport (7 atoms, 2 bands, 536 irreducible k-points): 5 s on 4 vCPUs (AMD EPYC).", "Together these used 11 vCPU-minutes."]}}